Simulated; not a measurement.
{"formula": "Sn4P3", "space_group": "R-3m", "property": "relaxed structure and formation energy", "method": {"name": "r²SCAN", "program": "dft", "known_error": "On compounds other than oxides and halides in our tests, it missed measured formation enthalpies by 0.06 eV per atom and volumes by 1.6% on average. Its competing phases and elements may have used any of our builds. Put on one zero, their energies agreed within 0.13 meV per atom in nine of ten, but about one magnetic run in fifty ended in another state."}, "notes": ["A learned potential took the relaxation's first steps, and DFT finished it. No distortion of lower symmetry was looked for, except any that an order of spins or orbitals brings, so the crystal may be unstable against one.", "The values with spin–orbit coupling rest on a further run, with no atom moved. All the others leave it out.", "The hull is built from a list of measured and predicted phases of these elements, in the same method. Most of those were relaxed by a learned potential and then loosely by DFT, which in a few left the potential's cell as it was.", "The states at the Fermi level are averaged over about 0.1 eV.", "A label such as Sn1 counts that element's sites, in the structure's order.", "The formation energy is relative to grey Sn and black P (measured enthalpies usually start from red P or else from white P, which lies higher).", "Our list of phases has no other structure of this formula, so none was compared.", "r²SCAN puts grey tin, the reference for Sn, about 0.1 eV per atom too far below white tin, the metal (against the real difference in Mehl et al., arXiv:2010.07168). So a metal's formation energy can be about 0.1 eV too high for each Sn atom, as our fit to measured intermetallics also finds, with a wide scatter. That changes its energy above the hull only where elemental Sn is a competing phase."], "structure": {"cell": {"a": 3.987, "c": 35.571}, "sites": [["Sn", "6c", 0, 0, 0.1334], ["Sn", "6c", 0, 0, 0.2898], ["P", "3a", 0, 0, 0], ["P", "6c", 0, 0, 0.4289]], "relaxed_in": "r²SCAN", "before_relaxation": {"source": "a calculated one from the Materials Project", "space_group": "R-3m", "cell": {"a": 3.984, "c": 35.679}, "sites": [["Sn", "6c", 0, 0, 0.1334], ["Sn", "6c", 0, 0, 0.2899], ["P", "3a", 0, 0, 0], ["P", "6c", 0, 0, 0.4293]]}}, "values": {"formation_energy_eV_per_atom": -0.01, "energy_above_hull_meV_per_atom": 35, "cohesive_energy_eV_per_atom": 3.32, "band_gap_eV": 0.0, "states_at_fermi_level_per_eV_per_atom": 0.24, "unenhanced_sommerfeld_coefficient_mJ_per_K2_per_mol_of_atoms": 0.56, "density_g_per_cm3": 5.78, "volume_Å3_per_atom": 23.32, "magnetic_order": "none", "formation_energy_with_spin_orbit_eV_per_atom": -0.003, "band_gap_with_spin_orbit_eV": 0.0, "states_at_fermi_level_with_spin_orbit_per_eV_per_atom": 0.24, "dimensions_of_bonding": 3, "is_polar": false, "nearest_neighbours_Å": {"Sn–P": 2.67}, "neighbours": {"Sn1": "3 P at 2.67 Å and 3 Sn at 3.30 Å", "Sn2": "6 P (3 at 2.77 and 3 at 2.96 Å) [SnP₆ octahedron, angles 85 to 92°]", "P1": "6 Sn at 2.77 Å", "P2": "6 Sn (3 at 2.67 and 3 at 2.96 Å)"}, "lowest_mixture_of_other_formulas": [{"formula": "SnP", "space_group": "P-3", "share_of_atoms": 0.857, "formation_energy_eV_per_atom": -0.053, "structure_is_from": "our own calculations"}, {"formula": "Sn", "share_of_atoms": 0.143}], "energy_above_that_mixture_meV_per_atom": 35}, "measured": ["Measured: density 5.87 g/cm³ (As3Sn4 type, X-ray diffraction)."], "notes_on_the_results": {"notes": ["Through its 3 P, Sn1 shares edges with 3 Sn, and corners with 9 Sn (Sn–P–Sn 97 to 171°). Through its 6 P, Sn2 shares edges with 12 Sn, and corners with 6 Sn (Sn–P–Sn 171 to 180°).", "The relaxed crystal is itself among the listed phases, one from the Materials Project, and the Materials Project or the COD lists a sample in its space group.", "No moments survive from a start with parallel spins."]}, "run_times": {"relaxation_and_ground_state": ["r²SCAN single point, 2 runs (7 atoms): 5 s (100 k-points, spin-polarised) and 9 s (196 k-points, light settings) on 4 vCPUs (AMD EPYC).", "r²SCAN single point (7 atoms, 196 k-points, spin-polarised, light settings): 3 s on one H100 GPU.", "r²SCAN relaxation, 2 runs (7 atoms): 14 s (256 k-points, 6 steps) and 18 s (675 k-points, 5 steps) on 4 vCPUs (Intel Xeon Platinum 8488C).", "r²SCAN single point with band energies (7 atoms, 338 k-points, bands at 140 k-points): 16 s on 4 vCPUs (Intel Xeon 6975P-C).", "r²SCAN single point with density of states (7 atoms, 128 k-points, 1,024-point k-mesh for the density of states): 8 s on 4 vCPUs (AMD EPYC 9R45).", "r²SCAN+SOC single point with density of states (7 atoms, 128 k-points, 1,024-point k-mesh for the density of states): 3 s on one H100 GPU.", "Together these used 4.7 vCPU-minutes and 5 s of an H100."]}}